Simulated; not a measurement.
{"formula": "Rb2NaNbSe4", "space_group": "Fddd", "property": "Bader charges", "method": {"name": "r²SCAN+rVV10, with Bader's analysis of the density", "program": "our DFT code", "known_error": "In our tests on over 100 crystals, our DFT code's and VASP's mean charges of an element differed by 0.01 e in the median, and by about 0.3 e at most, in perchlorates, where our DFT code's match a calculation with all the electrons."}, "notes": ["A Bader charge is not an oxidation state: in a salt it's usually smaller, and in an alloy it also counts how the atoms share the space.", "Our own script averages the atoms' charges, and gives any maximum of the density on a bond between two like atoms of a non-metal or metalloid to those atoms.", "The remaining notes are on the crystal's structure and ground state.", "The gap in r²SCAN+rVV10 is typically 20 to 30% too narrow, by our tests."], "structure": {"origin_choice": 2, "cell": {"a": 6.771, "b": 13.801, "c": 23.461}, "sites": [["Rb", "16g", 0.125, 0.125, 0.4426], ["Na", "8a", 0.125, 0.125, 0.125], ["Nb", "8b", 0.125, 0.125, 0.625], ["Se", "32h", 0.076, 0.2719, 0.9342]], "relaxed_in": "r²SCAN+rVV10", "starting_structure": "a calculated one, made by putting other elements into a structure from the Materials Project or the Crystallography Open Database and relaxing it with the learned potential PET-OMat"}, "values": {"mean_charges_e": {"Rb": 0.83, "Na": 0.84, "Nb": 1.66, "Se": -1.04}, "mean_basin_volumes_Å3": {"Rb": 31.0, "Na": 10.3, "Nb": 15.9, "Se": 46.4}}, "ground_state": {"method": "r²SCAN+rVV10", "program": "our DFT code", "energy_above_hull_meV_per_atom": 39, "magnetic_order": "none"}, "run_times": {"this_property": ["Our DFT code, r²SCAN+rVV10 single point with Bader charges (16 atoms, 81 k-points): 26 s on 16 vCPUs (Intel Xeon)."]}}